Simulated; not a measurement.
{"formula": "AlF3", "space_group": "Im-3", "property": "phonon spectrum", "method": {"name": "harmonic phonons by finite displacements in r²SCAN", "program": "The DFT code for the forces and phonopy 4.13 for the interpolation, with our own scripts for the force constants and sums", "known_error": "In our tests of r²SCAN on insulators without moments, the highest optical frequency at Γ, without any longitudinal shift, was typically 1.3% from the measured one (91 crystals) and the entropy at 298 K 1.2% (62), with nine in ten within about 6 and 4%, but one soft polar mode was 30% too low."}, "notes": ["The force constants are from frozen waves at 5 distinct wavevectors, on a superlattice that is at least 14 Å across.", "The LO–TO splitting is from Born charges and ε∞ found by perturbation theory with r²SCAN.", "The optical frequencies at Γ are without the shift of the longitudinal modes.", "The sums over the modes are given whether or not the crystal survives to each temperature, and leave out anharmonicity and thermal expansion.", "An instability between the calculated wavevectors could be missed, as could a weak one to a uniform strain.", "The Debye temperature is that of a Debye spectrum with the same mean frequency, and can lie far from the usual one, which rests on the sound waves.", "The dispersion's lines are in the reciprocal axes of the conventional cell, and run from Γ up to the wave that doubles the primitive cell. A point with * is interpolated, which is least sure for the lowest branches, and can make a real mode imaginary. At ζ = 0 the longitudinal modes have their shift for that direction.", "The remaining notes are on the crystal's structure and ground state.", "The gap of a halide in r²SCAN is typically 25 to 35% too narrow, by our tests."], "structure": {"cell": {"a": 7.064}, "sites": [["Al", "8c", 0.25, 0.25, 0.25], ["F", "24g", 0, 0.2125, 0.2829]], "relaxed_in": "r²SCAN", "starting_structure": "a calculated one from the Open Quantum Materials Database"}, "values": {"has_imaginary_modes": false, "highest_frequency_cm-1": 807, "optical_frequencies_at_gamma_cm-1": [89, 89, 159, 226, 226, 226, 239, 240, 240, 253, 253, 253, 264, 264, 264, 277, 277, 277, 279, 279, 279, 346, 346, 346, 370, 383, 383, 485, 485, 485, 578, 578, 578, 581, 581, 581, 642, 645, 645, 655, 655, 655, 673, 673, 673], "highest_longitudinal_frequency_at_gamma_cm-1": 807, "frequencies_at_zone_boundary_cm-1": {"H": [108, 108, 108, 124, 124, 124, 131, 131, 131, 229, 236, 236, 266, 266, 266, 269, 269, 269, 293, 293, 308, 308, 308, 313, 322, 322, 322, 375, 375, 375, 483, 483, 548, 548, 548, 627, 627, 627, 631, 638, 638, 648, 648, 648, 651, 651, 651, 709], "N": [127, 134, 138, 142, 159, 166, 167, 167, 169, 185, 213, 221, 247, 247, 250, 252, 290, 298, 306, 308, 320, 322, 339, 341, 349, 353, 399, 400, 429, 430, 431, 443, 478, 484, 532, 532, 584, 588, 594, 594, 598, 600, 649, 649, 729, 729, 759, 760]}, "dispersion_cm-1": {"(ζ, 0, 0)": {"ζ = 0": [0, 0, 0, 89, 89, 159, 227, 227, 227, 239, 240, 240, 253, 253, 253, 264, 264, 266, 277, 277, 277, 279, 279, 279, 346, 346, 370, 383, 383, 436, 485, 485, 485, 578, 578, 580, 581, 581, 582, 642, 645, 645, 655, 655, 673, 673, 673, 807], "ζ = 1/2": [89, 89, 103, 152, 157, 161, 166, 173, 178, 210, 217, 226, 235, 251, 258, 265, 268, 271, 283, 293, 303, 329, 333, 344, 345, 346, 351, 378, 392, 432, 433, 484, 488, 547, 547, 564, 565, 565, 607, 609, 645, 648, 652, 652, 699, 699, 715, 760], "ζ = 1": [108, 108, 108, 124, 124, 124, 131, 131, 131, 229, 236, 236, 266, 266, 266, 269, 269, 269, 293, 293, 308, 308, 308, 313, 322, 322, 322, 375, 375, 375, 483, 483, 548, 548, 548, 627, 627, 627, 631, 638, 638, 648, 648, 648, 651, 651, 651, 709]}, "(ζ, ζ, 0)": {"ζ = 0": [0, 0, 0, 89, 89, 159, 227, 227, 227, 239, 240, 240, 253, 253, 253, 264, 264, 266, 277, 277, 277, 279, 279, 279, 346, 346, 370, 383, 383, 436, 485, 485, 485, 578, 578, 580, 581, 581, 582, 642, 645, 645, 655, 655, 673, 673, 673, 807], "ζ = 1/4*": [70, 79, 102, 120, 127, 189, 193, 202, 203, 206, 222, 224, 241, 244, 257, 262, 272, 273, 283, 293, 306, 315, 321, 324, 341, 354, 360, 374, 381, 445, 485, 485, 489, 537, 541, 543, 571, 582, 585, 616, 617, 639, 646, 653, 709, 709, 711, 793], "ζ = 1/2": [127, 134, 138, 142, 159, 166, 167, 167, 169, 185, 213, 221, 247, 247, 250, 252, 290, 298, 306, 308, 320, 322, 339, 341, 349, 353, 399, 400, 429, 430, 431, 443, 478, 484, 532, 532, 584, 588, 594, 594, 598, 600, 649, 649, 729, 729, 759, 760]}, "(ζ, ζ, ζ)": {"ζ = 0": [0, 0, 0, 89, 89, 159, 227, 227, 227, 239, 240, 240, 253, 253, 253, 264, 264, 266, 277, 277, 277, 279, 279, 279, 346, 346, 370, 383, 383, 436, 485, 485, 485, 578, 578, 580, 581, 581, 582, 642, 645, 645, 655, 655, 673, 673, 673, 807], "ζ = 1/2": [132, 132, 132, 151, 151, 175, 175, 175, 187, 189, 189, 189, 286, 286, 286, 295, 295, 295, 302, 302, 304, 319, 319, 319, 415, 415, 415, 424, 424, 424, 426, 426, 468, 475, 475, 475, 596, 596, 596, 597, 597, 597, 597, 597, 764, 765, 765, 765], "ζ = 1": [108, 108, 108, 124, 124, 124, 131, 131, 131, 229, 236, 236, 266, 266, 266, 269, 269, 269, 293, 293, 308, 308, 308, 313, 322, 322, 322, 375, 375, 375, 483, 483, 548, 548, 548, 627, 627, 627, 631, 638, 638, 648, 648, 648, 651, 651, 651, 709]}}, "density_of_states": {"bin_width_cm-1": 50, "percent_of_modes": [0, 1, 8, 10, 9, 11, 13, 8, 3, 5, 5, 8, 9, 1, 5, 2, 0]}, "mean_frequency_cm-1": 386, "mean_frequency_by_element_cm-1": {"Al": 467, "F": 359}, "debye_temperature_of_the_mean_frequency_K": 741, "widest_gap_cm-1": 0, "zero_point_energy_meV_per_atom": 71.8, "vibrational_free_energy_meV_per_atom": {"50 K": 72, "100 K": 71, "200 K": 64, "298 K": 50, "600 K": -27, "1000 K": -184}, "vibrational_entropy_J_per_K_mol_atoms": {"50 K": 0.6, "100 K": 3.1, "200 K": 10.1, "298 K": 16.7, "600 K": 31.4, "1000 K": 43.5}, "isochoric_heat_capacity_J_per_K_mol_atoms": {"50 K": 1.6, "100 K": 6.4, "200 K": 14.2, "298 K": 18.5, "600 K": 22.9, "1000 K": 24.2}, "isochoric_specific_heat_at_298_K_J_per_g_K": 0.879, "mean_on_site_force_constant_N_per_m": {"Al": 395, "F": 184}, "rms_displacement_along_one_axis_at_298_K_Å": {"Al": 0.062, "F": 0.09}, "rms_displacement_along_one_axis_at_0_K_Å": {"Al": 0.042, "F": 0.058}}, "measured": ["Measured on AlF3 (R-3c): heat capacity 75.1 J/(mol K) (298 K).", "Measured on AlF3 (α, R-3c): heat capacity 74.85 J/(mol K) (298 K).", "Measured on AlF3 (hexagonal, R-3c): standard entropy 66.4 J/(mol K) (298 K).", "Measured on AlF3 (R-3c): standard entropy 66.44 J/(mol K) (298 K)."], "ground_state": {"method": "r²SCAN", "program": "dft", "energy_above_hull_meV_per_atom": 0, "magnetic_order": "none"}, "notes_on_the_results": {"notes": ["The zone's boundary is listed only where a wave doubles the cell. The softest mode there has 100% of its kinetic energy on F. F moves furthest.", "The spectrum has no gap wider than 6 cm⁻¹."]}, "run_times": {"this_property": ["r²SCAN single point, 7 runs (16 atoms, 4×4×4 k-mesh): 5 to 14 s each on 4 vCPUs (AMD EPYC), summing to 75 s.", "r²SCAN single point, 26 runs: from 8 s (32 atoms, 32 k-points) to 17 s (64 atoms, 16 k-points) on 16 vCPUs, summing to 4.9 min.", "r²SCAN DFPT permittivity and Born charges with their ground state (16 atoms, 4×4×4 k-mesh, further k-points of its own for the field's response): 7 s on 16 vCPUs (AMD EPYC).", "phonopy, phonon spectrum and thermal properties from given force constants (16 atoms): 2 s on 4 vCPUs (AMD EPYC).", "phonopy, phonon density of states from given force constants (16 atoms): 2 s on 4 vCPUs (AMD EPYC).", "phonopy, phonon dispersion from given force constants (16 atoms): 1 s on 4 vCPUs (AMD EPYC).", "Together these used 85 vCPU-minutes."]}}